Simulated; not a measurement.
{"formula": "NaPbAuS2", "space_group": "P2/c", "property": "spin–orbit splittings at the band edges", "method": {"name": "r²SCAN with spin–orbit coupling", "program": "dft", "known_error": "In our tests on 11 semiconductors with no atom heavier than tellurium, r²SCAN's split-off energies were typically 5% under the measured ones (in Carrier and Wei, arXiv:cond-mat/0403409), while its gaps are usually too narrow, and its spin splittings have had only one test against measurement (Sakano et al., arXiv:1205.3005)."}, "notes": ["The bands, and so the gap, were made self-consistent with spin–orbit coupling, with no atom moved.", "The crystal has an inversion, which with time reversal keeps every level twofold, so no band's spins are split.", "Coordinates of k are in the reciprocal axes of the conventional cell.", "The remaining notes are on the crystal's structure and ground state.", "Without spin–orbit coupling, the gap in r²SCAN+rVV10 of a compound of Pb, Bi or Po can be far wider than the real one, as it is in PbTe and Bi₂Te₃.", "With spin–orbit coupling a gap in r²SCAN+rVV10 is usually too narrow, so it needn't be nearer the real one than the gap without."], "values": {"r²SCAN_gap_without_the_coupling_eV": 1.06, "r²SCAN_gap_with_the_coupling_eV": 0.83, "valence_top_at": "zone-boundary point k = (0, 0.5, 0)", "conduction_bottom_at": "Γ", "valence_spin_splitting_meV": 0, "valence_spin_splitting_coefficient_α_eV_Å": 0, "conduction_spin_splitting_meV": 0, "conduction_spin_splitting_coefficient_α_eV_Å": 0}, "structure": {"cell": {"a": 6.952, "b": 4.768, "c": 7.522, "beta": 101.72}, "sites": [["Na", "2e", 0, 0.4901, 0.25], ["Pb", "2f", 0.5, 0.8426, 0.25], ["Au", "2a", 0, 0, 0], ["S", "4g", 0.2785, 0.2741, 0.0484]], "relaxed_in": "r²SCAN+rVV10", "starting_structure": "a calculated one from the Alexandria database"}, "ground_state": {"method": "r²SCAN+rVV10", "program": "dft", "energy_above_hull_meV_per_atom": 38, "magnetic_order": "none"}, "notes_on_the_results": {"notes": ["Without the coupling, neither edge is a threefold level that lies clear of the other bands, so no split-off energy is given."]}, "run_times": {"this_property": ["r²SCAN single point, 2 runs (10 atoms): 9 s (36 k-points) and 21 s (150 k-points) on 4 vCPUs (Intel Xeon).", "r²SCAN single point with band energies (10 atoms, 36 k-points, bands at 102 k-points): 9 s on 16 vCPUs (Intel Xeon).", "r²SCAN single point with band energies (10 atoms, 36 k-points, bands at 10 k-points): 11 s on 4 vCPUs (Intel Xeon).", "r²SCAN+SOC single point with band energies (10 atoms, 36 k-points, with a search for the band edges over many further k-points): 10 s on 16 vCPUs (Intel Xeon).", "Together these used 7.8 vCPU-minutes."]}}